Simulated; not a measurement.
{"formula": "ScRhSi", "space_group": "Pnma", "property": "optical response and colour of a metal", "method": {"name": "r²SCAN", "program": "dft", "known_error": "In our tests on 21 metals, its reflectance near 633 nm missed the measured one by 4 percentage points in the median, but by 19 to 28 in copper, TiN and AuAl₂, and in an earlier test by 38 in VN."}, "notes": ["The spectrum is that of independent particles, without local fields or spin–orbit coupling. The free electrons' damping isn't calculated, but taken as 0.1 eV. The transitions between bands are smeared by 0.1 eV, and their lifetimes, which would smooth peaks and dips, are left out.", "A reflectance is a flat surface's at normal incidence, and the colour is that of its mirror reflection in daylight. They and ε are means over polarisations. The film is free-standing and has that mean ε, and the sunlight is AM1.5G. The sphere is far smaller than the wavelength, and a value for a range is a mean over photon energy. The dip is the lowest clear local minimum from 390 to 750 nm, and its place is only rough.", "The lowest plasmon is taken as the first energy at which ε₁ rises through zero with an ε₂ under 2, or under 5 if that zero is sharp. The strongest peak of energy loss can lie far higher. Over 8 eV ε₁ often grazes zero, so the plasmon can be many eV wide, and another zero could have counted. Its energy hasn't been tested against measurement."], "caution": "The crystal's structure or ground state is in some doubt; see the notes after the results.", "structure": {"cell": {"a": 6.513, "b": 4.059, "c": 7.22}, "sites": [["Sc", "4c", 0.0074, 0.25, 0.1905], ["Rh", "4c", 0.1558, 0.25, 0.5636], ["Si", "4c", 0.2872, 0.25, 0.8865]], "relaxed_in": "r²SCAN", "starting_structure": "a calculated one from the Materials Project"}, "values": {"unscreened_plasma_energy_of_free_electrons_eV": 2.67, "least_unscreened_plasma_energy_over_polarisations_eV": 2.15, "polarisation_of_plasmon_and_onset": "along b", "lowest_plasmon_eV": 18.2, "interband_onset_eV": null, "reflectance_percent": {"450 nm": 46, "550 nm": 50, "633 nm": 47, "650 nm": 47}, "permittivity_at_633_nm": {"ε1": 6.8, "ε2": 17}, "dip_in_reflectance": {"wavelength_nm": 610, "reflectance_percent": 46}, "interband_ε2": {"0.5 eV": 29, "0.75 eV": 39, "1 eV": 26, "1.25 eV": 26, "1.5 eV": 18, "2 eV": 17, "3 eV": 14, "5 eV": 8.7}, "colour_CIELAB": {"L*": 75, "a*": -4, "b*": 3, "C*": 5}, "sunlight_absorbed_by_an_opaque_piece_percent": 50, "daylight_through_a_10_nm_film_percent": 24, "width_of_hyperbolic_range_eV": 0.0, "absorption_of_a_small_sphere_in_water_um2_per_um3": {"400 to 700 nm": 14, "700 to 1350 nm": 5.5}, "mean_interband_ε2_from_800_to_2500_nm": 29}, "ground_state": {"method": "r²SCAN", "program": "dft", "energy_above_hull_meV_per_atom": 0, "magnetic_order": "none"}, "notes_on_the_results": {"notes": ["The free electrons' plasma energy is 2.67 eV (2.1 along a, 3.2 along b and 2.6 along c). The plasmon is given for light polarised along b, where the crystal conducts best. That polarisation's ε₁ first rises through zero at 0.53 eV, but with an ε₂ of 24 that is too damped to count as a plasmon. The lowest zero that is sharp, or has little loss, is the plasmon at 18.20 eV.", "Up to 8 eV, the mean ε₂ of the transitions between bands has a local peak of 41 at 0.7 eV. For light polarised along b, the ε₂ of the transitions between bands is already over 1 at 0.3 eV, the lowest energy that is looked at, so no onset is given. A clear window, in which it stays under 1 just above the plasmon, is looked for only where the plasmon lies under 5 eV.", "At 633 nm, depending on the polarisation, it reflects 44% along a, 48% along b and 48% along c, a contrast of 4 points.", "The absorption of a small sphere of it in water has no strong, clear peak between 0.5 and 5 eV, but rises to 49 μm² per μm³ by 5 eV. The sphere's plasmon needs ε₁ near −3.5 and a small ε₂.", "From 7.26 eV to 8 eV, the highest that is looked at, ε₁ is negative for one polarisation and positive for another, and that is the widest of several such stretches. But to count as hyperbolic it has to be larger in size than ε₂ in both, and no such range is 0.05 eV wide. Within that stretch it comes nearest at 7.84 eV, where ε is 1.2 + 5.0i along a, −0.15 + 5.1i along b and −1.5 + 5.6i along c.", "The remaining notes are on the crystal's structure and ground state.", "Learned potentials relaxed some other structures of this formula and put them higher, and DFT didn't calculate them, so one may still be lower."]}, "run_times": {"this_property": ["r²SCAN single point with independent-particle optics (12 atoms, 320 k-points, 98 empty bands): 36 min on 4 vCPUs (AMD EPYC)."]}}